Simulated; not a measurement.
{"material": "AuIn₂ on O-terminated diamond(001)", "family": "contacts to diamond", "design": {"semiconductor": "diamond", "face": "(001)", "contact": "AuIn2", "termination": "O"}, "name": "AuIn₂ on O-terminated diamond(001)", "semiconductor": "diamond", "semiconductor_face": "(001)", "contact": "AuIn2", "contact_structure": "relaxed from COD 9009001", "contact_space_group": "Fm-3m", "spin": "none, so any magnetic order is left out", "terminating_element": "O", "segregated_element": null, "method": "Periodic cells of alternating semiconductor and contact, each with two interfaces and its own orientation of the contact, which takes the strain. The learned potential PET-MAD chose each cell's endings and arrangement. Our DFT code then relaxed all but the semiconductor's middle in r²SCAN (PAW, 480 eV). A barrier joins r²SCAN's Fermi level to the bulk's HSE06 band edges through the electrostatic potential in that middle, with spin–orbit coupling in the valence edge. It and the interface energy are means of the cell's two interfaces. The interface energy is against the bulk semiconductor and the strained contact, whose strain energy is the learned potential's, at the chemical potentials given, which are in the middle of any range that is left free, and against the pure element for any added atoms. That with no reservoir has each cell at the potentials that favour it least, of those that the two crystals allow. A relaxation has settled once its forces are under 0.12 eV/Å and the next step promises under 0.03 eV, or once they are under 0.35 eV/Å and two steps have gained under 0.03 eV.", "check_against_measurements": {"summary": "This method failed its comparison with measurements on such contacts. Against published hole barriers of 38 contacts on bare or terminated diamond, it was 0.62 eV off (root mean square), and 0.31 eV too high on average. The difference between two contacts or terminations was 0.66 eV off, which ties with the 0.67 eV of predicting none. Compounds and interface energies are unchecked. That comparison came before terminated faces were made to keep their order, and a rerun of most of those cases was no better. The calculated gap is 5.30 eV, against a measured 5.47 (as quoted by Baumann and Nemanich, Journal of Applied Physics 83, 2072, 1998). So these values are this method's, and aren't known to be a real contact's.", "properties": {}}, "notes": ["with one cell, the barrier is that of the arrangement found, and another search could give a different one", "the interface energy includes the added atoms' binding, against their own gas or crystal, so it can be negative", "every interface is clean and at 0 K; the search lets the outer 3 to 4 Å of each crystal mix, which for a reactive metal can take up most or all of the contact, as that may be only 11 Å thick", "the search is short and can miss the lowest arrangement, and the barriers have no image lowering or band bending", "the k-mesh is shifted to leave out the zone's centre, so states at a band's very edge aren't sampled; a negative barrier means that the Fermi level lies in the band, and its size is rough", "VASP supplied the band edges' small steps from the k-mesh to the true extrema, and the spin–orbit shift", "each face has one terminating atom for each of its outer atoms, and the search favoured arrangements that keep that layer on it under the contact"], "electron_barrier_eV": 2.76, "hole_barrier_eV": 2.54, "hse06_band_gap_eV": 5.3, "interface_energy_J_per_m2": -1.49, "interface_energy_with_no_reservoir_J_per_m2": -1.49, "values_are": "means over the cells", "cells_without_a_result": 0, "barrier_standard_error_eV": 0.52, "barrier_standard_error_is": "from the 0.52 eV by which such a contact's cells usually scatter", "chemical_potentials_against_the_elements_eV": {"C": 0.0, "Au": -0.47, "In": -0.23}, "cells": [{"contact_face": "(110)", "contact_strains_percent": [-0.5, -6.2], "area_angstrom2": 57.1, "formula": "C198Au12In24O18", "electron_barrier_eV": 2.76, "hole_barrier_eV": 2.54, "interface_energy_J_per_m2": -1.49, "rough_electron_barriers_at_the_semiconductors_upper_and_lower_faces_from_the_field_in_its_middle_eV": [2.63, 2.89], "k_mesh": [4, 4, 1], "largest_force_eV_per_angstrom": 0.24, "relaxation_settled": true, "thickest_mixed_layer_angstrom": 0.0, "contact_atoms": 36, "contact_atoms_over_3.6_angstrom_from_the_semiconductors": 29, "structure_from_the_learned_potential": {"lattice_angstrom": [[-7.553, 0.0, 0.0], [-2.518, -7.553, 0.0], [1.945, 0.849, 37.852]], "species": ["In", "Au", "In", "In", "Au", "Au", "Au", "In", "In", "In", "In", "In", "O", "O", "O", "O", "O", "O", "O", "O", "O", "C", "C", "C", "C", "C", "C", "C", "C", "C", "C", "C", "C", "C", "C", "C", "C", "C", "C", "C", "C", "C", "C", "C", "C", "C", "C", "C", "C", "C", "C", "C", "C", "C", "C", "C", "C", "C", "C", "C", "C", "C", "C", "C", "C", "C", "C", "C", "C", "C", "C", "C", "C", "C", "C", "C", "C", "C", "C", "C", "C", "C", "C", "C", "C", "C", "C", "C", "C", "C", "C", "C", "C", "C", "C", "C", "C", "C", "C", "C", "C", "C", "C", "C", "C", "C", "C", "C", "C", "C", "C", "C", "C", "C", "C", "C", "C", "C", "C", "C", "C", "C", "C", "C", "C", "C", "C", "C", "C", "C", "C", "C", "C", "C", "C", "C", "C", "C", "C", "C", "C", "C", "C", "C", "C", "C", "C", "C", "C", "C", "C", "C", "C", "C", "C", "C", "C", "C", "C", "C", "C", "C", "C", "C", "C", "C", "C", "C", "C", "C", "C", "C", "C", "C", "C", "C", "C", "C", "C", "C", "C", "C", "C", "C", "C", "C", "C", "C", "C", "C", "C", "C", "C", "C", "C", "C", "C", "C", "C", "C", "C", "C", "C", "C", "C", "C", "C", "C", "C", "C", "C", "C", "C", "C", "C", "C", "C", "C", "C", "O", "O", "O", "O", "O", "O", "O", "O", "O", "In", "In", "In", "In", "In", "Au", "Au", "In", "In", "In", "Au", "Au", "In", "In", "In", "In", "Au", "Au", "In", "In", "In", "In", "Au", "Au"], "cartesian_positions_angstrom": [[-3.368, -6.224, -15.346], [-6.164, -0.389, -14.947], [-3.096, -1.061, -14.932], [-5.742, -3.172, -14.696], [-6.229, -5.942, -14.724], [-2.989, -3.617, -13.854], [-0.665, -1.798, -13.515], [-8.558, -5.537, -13.308], [-4.695, -5.498, -12.419], [-6.84, -3.065, -11.554], [-10.054, -7.479, -11.546], [-2.441, -2.52, -11.396], [-8.584, -3.787, -10.268], [-6.329, -1.229, -10.205], [-1.299, -1.135, -10.169], [-3.83, -1.209, -10.083], [-3.493, -3.88, -10.042], [-5.971, -3.906, -9.946], [-2.501, -6.253, -9.66], [-7.529, -6.314, -9.669], [-5.034, -6.288, -9.641], [-8.313, -3.783, -8.916], [-0.852, -1.226, -8.871], [-6.728, -1.254, -8.893], [-3.792, -1.257, -8.872], [-3.742, -3.797, -8.854], [-3.811, -6.287, -8.829], [-6.653, -3.806, -8.788], [-6.317, -6.296, -8.836], [-8.77, -6.298, -8.836], [-3.785, -2.522, -8.063], [-1.156, -2.513, -8.053], [-8.758, -5.033, -8.021], [-3.794, -5.035, -7.998], [-6.387, -2.516, -8.003], [-3.79, -0.008, -8.012], [-1.216, 0.007, -7.985], [-6.333, -0.008, -8.01], [-6.338, -5.052, -7.951], [-2.478, -2.515, -7.175], [-5.068, -2.523, -7.161], [-2.495, -5.008, -7.132], [-2.51, -0.011, -7.116], [-5.063, -0.032, -7.12], [-5.052, -5.032, -7.104], [-2.508, -7.517, -7.074], [-7.564, -5.08, -7.06], [-7.557, -2.514, -7.058], [-2.509, -3.767, -6.252], [-5.052, -3.774, -6.236], [-2.505, -1.261, -6.248], [-5.048, -1.275, -6.24], [-5.029, -6.295, -6.22], [-2.508, -6.276, -6.218], [-7.565, -6.32, -6.202], [-7.558, -1.256, -6.202], [-7.558, -3.784, -6.201], [-3.78, -3.766, -5.354], [-3.776, -1.27, -5.354], [-6.291, -6.311, -5.337], [-6.301, -3.775, -5.331], [-3.773, -6.283, -5.334], [-1.258, -3.776, -5.331], [-6.299, -1.257, -5.327], [-1.263, -1.258, -5.337], [-8.816, -6.296, -5.317], [-3.781, -2.518, -4.45], [-3.777, -0.004, -4.447], [-3.773, -5.031, -4.448], [-6.293, -5.036, -4.446], [-6.287, -0.001, -4.438], [-6.296, -2.52, -4.443], [-8.818, -5.032, -4.442], [-3.78, -7.558, -4.452], [-1.254, -2.513, -4.451], [-2.518, -5.036, -3.561], [-2.518, -2.518, -3.561], [-7.553, -5.036, -3.561], [-7.553, -2.518, -3.561], [-7.553, 0.0, -3.561], [-5.036, -5.036, -3.561], [-5.036, -2.518, -3.561], [-5.036, 0.0, -3.561], [-2.518, 0.0, -3.561], [-2.518, -3.777, -2.67], [-2.518, -1.259, -2.67], [-7.553, -3.777, -2.67], [-7.553, -1.259, -2.67], [-2.518, -6.294, -2.67], [-5.036, -3.777, -2.67], [-5.036, -1.259, -2.67], [-7.553, -6.294, -2.67], [-5.036, -6.294, -2.67], [-8.812, -6.294, -1.78], [-1.259, -3.777, -1.78], [-6.294, -6.294, -1.78], [-6.294, -3.777, -1.78], [-6.294, -1.259, -1.78], [-3.777, -6.294, -1.78], [-3.777, -3.777, -1.78], [-3.777, -1.259, -1.78], [-1.259, -1.259, -1.78], [-8.812, -5.036, -0.89], [-1.259, -2.518, -0.89], [-6.294, -5.036, -0.89], [-6.294, -2.518, -0.89], [-6.294, 0.0, -0.89], [-3.777, -5.036, -0.89], [-3.777, -2.518, -0.89], [-3.777, 0.0, -0.89], [-1.259, 0.0, -0.89], [-7.553, -7.553, 0.0], [-7.553, -5.036, 0.0], [-5.036, -7.553, 0.0], [-5.036, -5.036, 0.0], [-5.036, -2.518, 0.0], [-2.518, -7.553, 0.0], [-2.518, -5.036, 0.0], [-2.518, -2.518, 0.0], [-7.553, -2.518, 0.0], [-7.553, -6.294, 0.89], [-7.553, -3.777, 0.89], [-5.036, -6.294, 0.89], [-5.036, -3.777, 0.89], [-5.036, -1.259, 0.89], [-2.518, -6.294, 0.89], [-2.518, -3.777, 0.89], [-2.518, -1.259, 0.89], [-7.553, -1.259, 0.89], [-3.777, -1.259, 1.78], [-6.294, -6.294, 1.78], [-1.259, -1.259, 1.78], [-3.777, -6.294, 1.78], [-3.777, -3.777, 1.78], [-6.294, -1.259, 1.78], [-8.812, -6.294, 1.78], [-8.812, -3.777, 1.78], [-6.294, -3.777, 1.78], [-6.294, -7.553, 2.67], [-6.294, -5.036, 2.67], [-3.777, -7.553, 2.67], [-3.777, -5.036, 2.67], [-3.777, -2.518, 2.67], [-8.812, -7.553, 2.67], [-8.812, -5.036, 2.67], [-1.259, -2.518, 2.67], [-6.294, -2.518, 2.67], [-2.518, -2.518, 3.561], [-2.518, 0.0, 3.561], [-7.553, -2.518, 3.561], [-2.518, -7.553, 3.561], [-2.518, -5.036, 3.561], [-5.036, -2.518, 3.561], [-7.553, -7.553, 3.561], [-7.553, -5.036, 3.561], [-5.036, -5.036, 3.561], [-2.518, -6.296, 4.445], [-7.549, -6.294, 4.451], [-2.518, -1.256, 4.45], [-5.038, -1.259, 4.448], [-2.521, -3.782, 4.45], [-7.551, -1.255, 4.45], [-5.04, -6.293, 4.452], [-7.552, -3.779, 4.448], [-5.036, -3.777, 4.451], [-1.259, -1.254, 5.331], [-8.81, -3.779, 5.331], [-3.778, -6.293, 5.333], [-8.811, -6.297, 5.334], [-6.29, -1.261, 5.338], [-3.782, -3.774, 5.336], [-6.293, -3.784, 5.344], [-3.781, -1.25, 5.341], [-6.295, -6.294, 5.35], [-1.259, -2.516, 6.208], [-3.774, -7.549, 6.22], [-8.816, -5.04, 6.222], [-3.776, -5.034, 6.223], [-3.78, -2.508, 6.224], [-6.292, -2.528, 6.228], [-6.294, -0.001, 6.226], [-6.295, -7.541, 6.248], [-6.295, -5.048, 6.247], [-7.554, -0.005, 7.092], [-2.518, -5.03, 7.094], [-7.562, -2.537, 7.094], [-2.512, -2.498, 7.096], [-5.033, -2.519, 7.122], [-7.567, -5.046, 7.137], [-5.02, -7.54, 7.136], [-5.026, -5.043, 7.136], [-7.564, -7.545, 7.139], [-7.553, -1.298, 7.956], [-2.519, -3.74, 7.959], [-2.518, -6.293, 7.965], [-7.575, -3.795, 8.009], [-5.014, -3.789, 8.007], [-2.498, -1.237, 8.01], [-5.056, -1.247, 8.008], [-7.593, -6.295, 8.059], [-4.998, -6.29, 8.062], [-3.735, -3.771, 8.884], [-6.336, -1.263, 8.884], [-1.305, -3.774, 8.894], [-1.212, -1.26, 8.888], [-6.29, -3.777, 8.888], [-3.779, -1.261, 8.889], [-8.901, -6.29, 8.946], [-3.688, -6.296, 8.945], [-6.295, -6.297, 8.951], [-1.259, -2.515, 9.711], [-6.274, -2.52, 9.726], [-3.804, -2.516, 9.72], [-6.308, -5.017, 9.737], [-3.777, -0.02, 9.738], [-6.712, -0.021, 9.766], [-0.828, -0.028, 9.775], [-3.364, -5.012, 9.767], [-1.697, -5.009, 9.781], [-2.521, -2.481, 10.552], [-7.544, -2.548, 10.561], [-5.034, -2.514, 10.544], [-6.343, -4.941, 10.948], [-3.765, -0.094, 10.95], [-6.265, -0.098, 11.06], [-3.834, -4.926, 11.054], [-1.248, -0.134, 11.074], [-8.844, -4.897, 11.093], [-7.491, -1.212, 12.513], [-7.776, -6.236, 12.401], [-2.644, -3.766, 12.475], [-4.771, -6.35, 12.45], [-3.979, -1.831, 14.402], [-6.092, 0.072, 14.658], [-1.563, -0.372, 14.715], [-7.772, -3.407, 14.746], [-6.22, -6.418, 15.763], [-2.883, -5.303, 15.112], [-5.15, -3.912, 15.855], [-6.614, -1.704, 16.817], [-4.172, -2.522, 18.154], [-9.136, -6.627, 17.762], [-1.617, -0.982, 17.542], [-6.76, -4.313, 18.405], [-3.973, 0.282, 18.431], [-1.775, -3.82, 17.255], [-7.833, -2.743, 21.156], [-5.35, -6.18, 20.661], [-5.421, -0.669, 20.66], [-2.58, -4.555, 19.914], [-0.507, -0.045, 20.059], [-5.099, -3.417, 20.727]]}, "structure_relaxed_in_r2scan": {"lattice_angstrom": [[-7.553, 0.0, 0.0], [-2.518, -7.553, 0.0], [1.732, 0.357, 38.496]], "species": ["In", "Au", "In", "In", "Au", "Au", "Au", "In", "In", "In", "In", "In", "O", "O", "O", "O", "O", "O", "O", "O", "O", "C", "C", "C", "C", "C", "C", "C", "C", "C", "C", "C", "C", "C", "C", "C", "C", "C", "C", "C", "C", "C", "C", "C", "C", "C", "C", "C", "C", "C", "C", "C", "C", "C", "C", "C", "C", "C", "C", "C", "C", "C", "C", "C", "C", "C", "C", "C", "C", "C", "C", "C", "C", "C", "C", "C", "C", "C", "C", "C", "C", "C", "C", "C", "C", "C", "C", "C", "C", "C", "C", "C", "C", "C", "C", "C", "C", "C", "C", "C", "C", "C", "C", "C", "C", "C", "C", "C", "C", "C", "C", "C", "C", "C", "C", "C", "C", "C", "C", "C", "C", "C", "C", "C", "C", "C", "C", "C", "C", "C", "C", "C", "C", "C", "C", "C", "C", "C", "C", "C", "C", "C", "C", "C", "C", "C", "C", "C", "C", "C", "C", "C", "C", "C", "C", "C", "C", "C", "C", "C", "C", "C", "C", "C", "C", "C", "C", "C", "C", "C", "C", "C", "C", "C", "C", "C", "C", "C", "C", "C", "C", "C", "C", "C", "C", "C", "C", "C", "C", "C", "C", "C", "C", "C", "C", "C", "C", "C", "C", "C", "C", "C", "C", "C", "C", "C", "C", "C", "C", "C", "C", "C", "C", "C", "C", "C", "C", "C", "C", "O", "O", "O", "O", "O", "O", "O", "O", "O", "In", "In", "In", "In", "In", "Au", "Au", "In", "In", "In", "Au", "Au", "In", "In", "In", "In", "Au", "Au", "In", "In", "In", "In", "Au", "Au"], "cartesian_positions_angstrom": [[-3.425, -6.59, -15.378], [-6.012, -0.477, -15.173], [-3.169, -1.252, -15.039], [-5.901, -3.354, -15.056], [-6.312, -6.155, -14.694], [-3.155, -3.816, -14.102], [-0.558, -1.853, -13.66], [-8.65, -5.558, -13.364], [-4.741, -5.539, -12.477], [-6.822, -3.186, -11.656], [-10.037, -7.553, -11.61], [-2.417, -2.522, -11.586], [-8.588, -3.796, -10.268], [-6.329, -1.25, -10.21], [-1.292, -1.141, -10.165], [-3.83, -1.201, -10.098], [-3.443, -3.858, -10.053], [-5.97, -3.9, -9.958], [-2.506, -6.26, -9.67], [-7.546, -6.321, -9.678], [-5.032, -6.318, -9.647], [-8.318, -3.78, -8.938], [-0.859, -1.231, -8.884], [-6.715, -1.258, -8.917], [-3.804, -1.248, -8.892], [-3.718, -3.789, -8.879], [-3.798, -6.293, -8.841], [-6.635, -3.803, -8.809], [-6.317, -6.293, -8.843], [-8.777, -6.292, -8.844], [-3.783, -2.517, -8.07], [-1.164, -2.515, -8.069], [-8.758, -5.026, -8.03], [-3.788, -5.03, -8.015], [-6.374, -2.513, -8.017], [-3.785, -0.005, -8.016], [-1.212, 0.006, -8.002], [-6.333, -0.007, -8.019], [-6.34, -5.047, -7.962], [-2.48, -2.52, -7.184], [-5.067, -2.514, -7.162], [-2.497, -5.013, -7.139], [-2.503, -0.013, -7.138], [-5.056, -0.025, -7.126], [-5.052, -5.028, -7.117], [-2.512, -7.514, -7.08], [-7.56, -5.075, -7.067], [-7.555, -2.508, -7.069], [-2.507, -3.765, -6.259], [-5.045, -3.77, -6.245], [-2.505, -1.265, -6.258], [-5.042, -1.269, -6.245], [-5.037, -6.299, -6.234], [-2.513, -6.274, -6.219], [-7.567, -6.314, -6.208], [-7.556, -1.247, -6.204], [-7.561, -3.781, -6.205], [-3.775, -3.765, -5.361], [-3.774, -1.266, -5.361], [-6.296, -6.306, -5.339], [-6.297, -3.778, -5.336], [-3.779, -6.283, -5.341], [-1.264, -3.775, -5.335], [-6.293, -1.258, -5.333], [-1.262, -1.255, -5.334], [-8.818, -6.295, -5.325], [-3.776, -2.516, -4.46], [-3.772, -0.005, -4.455], [-3.779, -5.028, -4.456], [-6.29, -5.038, -4.45], [-6.295, 0.001, -4.444], [-6.291, -2.519, -4.447], [-8.814, -5.034, -4.444], [-3.779, -7.548, -4.449], [-1.263, -2.516, -4.447], [-2.518, -5.036, -3.561], [-2.518, -2.518, -3.561], [-7.553, -5.036, -3.561], [-7.553, -2.518, -3.561], [-7.553, 0.0, -3.561], [-5.036, -5.036, -3.561], [-5.036, -2.518, -3.561], [-5.036, 0.0, -3.561], [-2.518, 0.0, -3.561], [-2.518, -3.777, -2.67], [-2.518, -1.259, -2.67], [-7.553, -3.777, -2.67], [-7.553, -1.259, -2.67], [-2.518, -6.294, -2.67], [-5.036, -3.777, -2.67], [-5.036, -1.259, -2.67], [-7.553, -6.294, -2.67], [-5.036, -6.294, -2.67], [-8.812, -6.294, -1.78], [-1.259, -3.777, -1.78], [-6.294, -6.294, -1.78], [-6.294, -3.777, -1.78], [-6.294, -1.259, -1.78], [-3.777, -6.294, -1.78], [-3.777, -3.777, -1.78], [-3.777, -1.259, -1.78], [-1.259, -1.259, -1.78], [-8.812, -5.036, -0.89], [-1.259, -2.518, -0.89], [-6.294, -5.036, -0.89], [-6.294, -2.518, -0.89], [-6.294, 0.0, -0.89], [-3.777, -5.036, -0.89], [-3.777, -2.518, -0.89], [-3.777, 0.0, -0.89], [-1.259, 0.0, -0.89], [-7.553, -7.553, 0.0], [-7.553, -5.036, 0.0], [-5.036, -7.553, 0.0], [-5.036, -5.036, 0.0], [-5.036, -2.518, 0.0], [-2.518, -7.553, 0.0], [-2.518, -5.036, 0.0], [-2.518, -2.518, 0.0], [-7.553, -2.518, 0.0], [-7.553, -6.294, 0.89], [-7.553, -3.777, 0.89], [-5.036, -6.294, 0.89], [-5.036, -3.777, 0.89], [-5.036, -1.259, 0.89], [-2.518, -6.294, 0.89], [-2.518, -3.777, 0.89], [-2.518, -1.259, 0.89], [-7.553, -1.259, 0.89], [-3.777, -1.259, 1.78], [-6.294, -6.294, 1.78], [-1.259, -1.259, 1.78], [-3.777, -6.294, 1.78], [-3.777, -3.777, 1.78], [-6.294, -1.259, 1.78], [-8.812, -6.294, 1.78], [-8.812, -3.777, 1.78], [-6.294, -3.777, 1.78], [-6.294, -7.553, 2.67], [-6.294, -5.036, 2.67], [-3.777, -7.553, 2.67], [-3.777, -5.036, 2.67], [-3.777, -2.518, 2.67], [-8.812, -7.553, 2.67], [-8.812, -5.036, 2.67], [-1.259, -2.518, 2.67], [-6.294, -2.518, 2.67], [-2.518, -2.518, 3.561], [-2.518, 0.0, 3.561], [-7.553, -2.518, 3.561], [-2.518, -7.553, 3.561], [-2.518, -5.036, 3.561], [-5.036, -2.518, 3.561], [-7.553, -7.553, 3.561], [-7.553, -5.036, 3.561], [-5.036, -5.036, 3.561], [-2.519, -6.294, 4.452], [-7.551, -6.295, 4.453], [-2.517, -1.257, 4.449], [-5.035, -1.256, 4.451], [-2.52, -3.778, 4.448], [-7.551, -1.257, 4.45], [-5.036, -6.294, 4.452], [-7.551, -3.778, 4.451], [-5.037, -3.78, 4.451], [-1.259, -1.255, 5.333], [-8.812, -3.776, 5.332], [-3.78, -6.294, 5.34], [-8.81, -6.298, 5.338], [-6.29, -1.262, 5.339], [-3.78, -3.774, 5.338], [-6.291, -3.781, 5.346], [-3.778, -1.254, 5.343], [-6.293, -6.295, 5.352], [-1.26, -2.515, 6.213], [-3.778, -7.552, 6.228], [-8.812, -5.037, 6.221], [-3.774, -5.034, 6.226], [-3.779, -2.508, 6.228], [-6.29, -2.526, 6.227], [-6.292, -0.003, 6.227], [-6.293, -7.546, 6.248], [-6.295, -5.043, 6.247], [-7.553, -0.002, 7.102], [-2.515, -5.03, 7.102], [-7.557, -2.533, 7.098], [-2.512, -2.501, 7.1], [-5.035, -2.518, 7.124], [-7.565, -5.046, 7.137], [-5.025, -7.542, 7.142], [-5.024, -5.046, 7.136], [-7.561, -7.544, 7.141], [-7.55, -1.293, 7.967], [-2.519, -3.738, 7.966], [-2.518, -6.294, 7.977], [-7.569, -3.793, 8.007], [-5.02, -3.791, 8.011], [-2.497, -1.241, 8.012], [-5.052, -1.246, 8.014], [-7.588, -6.294, 8.062], [-4.997, -6.294, 8.062], [-3.737, -3.771, 8.89], [-6.332, -1.262, 8.894], [-1.3, -3.776, 8.887], [-1.212, -1.256, 8.897], [-6.294, -3.776, 8.888], [-3.775, -1.255, 8.886], [-8.895, -6.295, 8.95], [-3.693, -6.296, 8.954], [-6.293, -6.296, 8.941], [-1.261, -2.52, 9.721], [-6.278, -2.522, 9.728], [-3.789, -2.509, 9.729], [-6.297, -5.018, 9.745], [-3.767, -0.018, 9.752], [-6.691, -0.018, 9.79], [-0.842, -0.023, 9.809], [-3.38, -5.015, 9.783], [-1.676, -5.011, 9.786], [-2.517, -2.477, 10.564], [-7.548, -2.55, 10.555], [-5.033, -2.524, 10.54], [-6.315, -4.948, 10.947], [-3.742, -0.09, 10.954], [-6.246, -0.084, 11.063], [-3.816, -4.946, 11.054], [-1.237, -0.121, 11.098], [-8.824, -4.909, 11.065], [-7.412, -1.192, 12.566], [-7.818, -6.152, 12.652], [-2.631, -3.855, 12.576], [-4.769, -6.337, 12.638], [-3.97, -1.937, 14.491], [-6.127, -0.059, 14.922], [-1.45, -0.568, 14.884], [-7.715, -3.557, 14.557], [-6.138, -6.725, 16.018], [-2.871, -5.4, 15.576], [-5.295, -4.036, 15.914], [-7.131, -1.993, 16.894], [-4.322, -2.679, 18.143], [-9.232, -6.928, 18.106], [-1.566, -1.262, 18.655], [-6.729, -4.597, 18.542], [-4.035, 0.078, 18.662], [-1.815, -4.035, 17.894], [-7.824, -3.081, 21.654], [-5.44, -6.468, 21.107], [-5.374, -0.976, 20.896], [-2.632, -4.571, 20.534], [-0.36, 0.059, 20.796], [-5.234, -3.711, 20.811]]}}], "run_times": ["structure search with the learned potential PET-MAD (252 atoms): 1,900 s on 16 vCPUs (AMD EPYC).", "r²SCAN relaxation in our DFT code (252 atoms): 809 s on 16 vCPUs (AMD EPYC).", "r²SCAN single point in our DFT code (252 atoms): 748 s on 16 vCPUs (AMD EPYC)."]}